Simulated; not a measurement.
{"formula": "Y2PtGa", "space_group": "P2_1/m", "property": "Bader charges", "method": {"name": "r²SCAN, with Bader's analysis of the density", "program": "our DFT code", "known_error": "In our tests on over 100 crystals, our DFT code's and VASP's mean charges of an element differed by 0.01 e in the median, and by about 0.3 e at most, in perchlorates, where our DFT code's match a calculation with all the electrons."}, "notes": ["A Bader charge is not an oxidation state: in a salt it's usually smaller, and in an alloy it also counts how the atoms share the space.", "Our own script averages the atoms' charges, and gives any maximum of the density on a bond between two like atoms of a non-metal or metalloid to those atoms.", "Electrons between the atoms, as in an electride, count as an atom's unless the density has a maximum there.", "The values leave out spin–orbit coupling."], "values": {"mean_charges_e": {"Y": 1.66, "Pt": -2.2, "Ga": -1.11}, "mean_basin_volumes_Å3": {"Y": 16.4, "Pt": 32.1, "Ga": 26.9}}, "structure": {"cell": {"a": 5.883, "b": 4.401, "c": 7.64, "beta": 111.98}, "sites": [["Y", "2e", 0.1793, 0.25, 0.4132], ["Y", "2e", 0.7273, 0.25, 0.9339], ["Pt", "2e", 0.1522, 0.25, 0.7904], ["Ga", "2e", 0.6172, 0.25, 0.2927]], "relaxed_in": "r²SCAN", "starting_structure": "a calculated one from the Alexandria database"}, "ground_state": {"method": "r²SCAN", "program": "our DFT code", "energy_above_hull_meV_per_atom": 28, "magnetic_order": "none"}, "run_times": {"this_property": ["Our DFT code, r²SCAN single point with Bader charges (8 atoms, 490 k-points): 19 s on 16 vCPUs (AMD EPYC)."]}}